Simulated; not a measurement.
{"formula": "TaSe4Cl6", "space_group": "P-1", "property": "relaxed structure and formation energy", "method": {"name": "r²SCAN+rVV10", "program": "dft", "known_error": "On crystals of molecules or chains in our tests, it missed measured formation enthalpies by 0.07 eV per atom and volumes by 3% on average. Its competing phases and elements may have used any of our builds. Put on one zero, their energies agreed within 0.13 meV per atom in nine of ten, but about one magnetic run in fifty ended in another state."}, "notes": ["The values with spin–orbit coupling rest on a further run, with no atom moved and the spins started along c. All the others leave it out.", "In our tests the cohesive energies of 22 transition metals missed by 0.4 eV per atom on average, and a compound carries its elements' errors in proportion.", "The cohesive energy is relative to free atoms, and not to free molecules.", "A label such as Se1 counts that element's sites, in the structure's order.", "The formation energy is relative to bcc Ta, trigonal Se and Cl₂ molecules.", "Its gap is called direct or indirect in the zone of the magnetic cell, which is twice as large as the crystal's primitive cell and folds its bands.", "r²SCAN+rVV10 can choose the wrong magnetic order, or give one to a crystal that really has none."], "caution": "Some of these results are doubtful; see the notes after them.", "values": {"formation_energy_eV_per_atom": -0.94, "energy_above_hull_meV_per_atom": 36, "cohesive_energy_eV_per_atom": 3.4, "band_gap_eV": 0.43, "gap_is_direct": false, "least_direct_gap_eV": 0.57, "density_g_per_cm3": 3.87, "volume_Å3_per_atom": 27.69, "magnetic_order": "antiferromagnetic", "kind_of_order_is_decided_in_this_method": true, "net_moment_μB_per_formula_unit": 0.0, "formation_energy_with_spin_orbit_eV_per_atom": -0.939, "band_gap_with_spin_orbit_eV": 0.41, "dimensions_of_bonding": 0, "is_polar": false, "nearest_neighbours_Å": {"Ta–Cl": 2.33, "Se–Se": 2.34}, "neighbours": {"Ta": "6 Cl (2 at 2.33 and 4 at 2.37 Å) [TaCl₆ octahedron]", "Se1": "2 Se at 2.34 and 2.35 Å (91° apart)", "Se2": "2 Se at 2.34 and 2.35 Å (89° apart)", "Cl1": "1 Ta at 2.37 Å", "Cl2": "1 Ta at 2.33 Å", "Cl3": "1 Ta at 2.37 Å"}, "lowest_mixture_of_other_formulas": [{"formula": "TaSe2Cl6", "space_group": "P-1", "share_of_atoms": 0.566, "formation_energy_eV_per_atom": -1.189, "structure_is_by_analogy": true}, {"formula": "Ta2Se17Cl12", "space_group": "P-1", "share_of_atoms": 0.434, "formation_energy_eV_per_atom": -0.698, "structure_is_by_analogy": true}], "energy_above_that_mixture_meV_per_atom": 36}, "structure": {"cell": {"a": 7.226, "b": 7.236, "c": 8.797, "alpha": 57.52, "beta": 65.13, "gamma": 52.44}, "sites": [["Ta", "1a", 0, 0, 0], ["Se", "2i", 0.3654, 0.397, 0.7048], ["Se", "2i", 0.3529, 0.7851, 0.5066], ["Cl", "2i", 0.0164, 0.214, 0.1203], ["Cl", "2i", 0.112, 0.6394, 0.2674], ["Cl", "2i", 0.4024, 0.8663, 0.8736]], "relaxed_in": "r²SCAN+rVV10", "before_relaxation": {"source": "a calculated one from the Open Quantum Materials Database", "space_group": "P-1", "cell": {"a": 7.387, "b": 7.504, "c": 7.999, "alpha": 66.91, "beta": 70.54, "gamma": 63.22}, "sites": [["Ta", "1a", 0, 0, 0], ["Se", "2i", 0.3134, 0.4578, 0.6827], ["Se", "2i", 0.4035, 0.7504, 0.4935], ["Cl", "2i", 0.0173, 0.129, 0.2219], ["Cl", "2i", 0.1442, 0.657, 0.1811], ["Cl", "2i", 0.3398, 0.9908, 0.8445]]}}, "notes_on_the_results": {"notes": ["DFT reaches this structure both by itself and after a learned potential has taken the relaxation's first steps. No distortion of lower symmetry was looked for, except any that an order of spins or orbitals brings, so the crystal may be unstable against one.", "The hull is built from a list of measured and predicted phases of these elements, in the same method. Most of those were relaxed by a learned potential and then loosely by DFT, which in a few left the potential's cell as it was. Unlike the crystal, the competing phases and elements weren't searched for opposed orders of spins that no one atom holds, which could lower some of them.", "The crystal's relaxation moved far from the starting structure.", "The strongest bonds, judged by their lengths, form separate TaCl₆ and Se₄ groups, and the shortest contact between those is Se–Cl at 3.08 Å.", "Each spin is spread over several atoms or lies between them. The spin density's absolute value adds up to 1.04 μB per formula unit, and the moments within atomic spheres, without their signs, to 0.53. The state that counts as parallel spins has a net moment of 1.00 μB per formula unit.", "In r²SCAN+rVV10, a gap as narrow as this crystal's is often half the real one, or less.", "Another opposed order of its spins, which wasn't relaxed, may lie as low, and would have somewhat different moments and bands."]}, "run_times": {"relaxation_and_ground_state": ["The learned potential PET-MAD, first guess at the structure, which DFT may not use (11 atoms): 18 s on 4 vCPUs (AMD EPYC).", "r²SCAN+rVV10 single point, 15 runs (spin-polarised): from 7 s (11 atoms, 3×3×3 k-mesh) to 93 s (11 atoms, 192 k-points) on 16 vCPUs (Intel Xeon), summing to 5.8 min.", "r²SCAN+rVV10 single point (11 atoms, 48 k-points, light settings): 14 s on 4 vCPUs (Intel Xeon).", "r²SCAN+rVV10 relaxation, 9 runs (11 atoms): from 14 s (32 k-points, spin-polarised, 2 steps) to 75 s (336 k-points, 8 steps) on 16 vCPUs (Intel Xeon), summing to 5.5 min.", "r²SCAN+rVV10 single point, 20 runs (spin-polarised): from 12 s (11 atoms, 24 k-points, light settings) to 5.8 min (22 atoms, 72 k-points) on 4 vCPUs (Intel Xeon), summing to 31 min.", "r²SCAN+rVV10 relaxation (22 atoms, 72 k-points, spin-polarised, 6 steps): 1.9 min on 16 vCPUs (Intel Xeon).", "r²SCAN+rVV10 single point with band energies, 3 runs (22 atoms, 72 k-points, spin-polarised): from 31 s (bands at 15 k-points) to 60 s (bands at 101 k-points) on 16 vCPUs (Intel Xeon), summing to 2.2 min.", "r²SCAN+rVV10 single point with band energies (22 atoms, 24 k-points, bands at 13 k-points, spin-polarised): 2.5 min on 4 vCPUs (Intel Xeon).", "r²SCAN+rVV10+SOC single point with band energies (22 atoms, 24 k-points, bands at 13 k-points): 8.3 min on 16 vCPUs (Intel Xeon).", "Together these used 8.6 vCPU-hours."]}}